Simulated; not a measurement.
{"formula": "Sb2TeSe2", "space_group": "R-3m", "property": "point defect", "of": {"defect": "Te vacancy"}, "method": {"name": "r²SCAN+rVV10 supercell at one k-point, searched from several starting structures in PBEsol, corrected for its size, and set against HSE06's band edges", "program": "VASP 6.6.1, with our DFT code for the band edges and the permittivity, and pydefect 0.10.1 for the correction", "known_error": "Seven anion vacancies' levels were 0.6 eV from measured ones on average; formation energies were 0.5 eV off for Schottky and Frenkel pairs, nearly all in halides, and a like calculation of neutral oxygen vacancies was 0.8 eV off."}, "notes": ["Charges from +2 to 0 were calculated, in a supercell of 50 atoms whose images lie 10.9 Å apart. There, at one mean-value k-point, away from Γ, VASP relaxed seven defect structures with PBEsol, and then, with r²SCAN+rVV10, the best at each charge that the defect held. A relaxation stops, often at its first step in the second functional, once it is predicted to gain under 4 meV more in the first or 8 meV in the second, and that gain is counted. One that runs out of steps may have up to 50 meV left. The size correction (after Kumagai and Oba) uses a static permittivity of 21 to over 200 by axis.", "The remaining notes are on the crystal's structure and ground state.", "Without spin–orbit coupling, a narrow gap in r²SCAN+rVV10 of a compound of Sb, Te, Hg or Tl can be too wide as well as too narrow.", "With spin–orbit coupling a gap in r²SCAN+rVV10 is usually too narrow, so it needn't be nearer the real one than the gap without."], "caution": "Some of these results are doubtful; see the notes after them.", "values": {"host_band_gap_eV": 0.73, "stable_charges": [2, 0], "further_charges_may_be_stable": true, "transition_levels": [{"charges": "+2/0", "above_valence_band_eV": 0.35, "below_conduction_band_eV": 0.38}], "formation_energy_with_fermi_level_at_valence_band_top_eV": {"+2": 0.36, "0": 1.06}, "formation_energy_with_fermi_level_in_mid_gap_eV": 1.06, "growth_for_these_energies": {"favours_the_defect": "most", "chemical_potentials_from_elements_at_0_K_eV": {"Te": -0.24}, "in_equilibrium_with": ["the phases into which the crystal would decompose, in its place", "elemental Sb", "solid Sb₂Se₃ from the Materials Project"]}, "opposite_growth": {"chemical_potentials_from_elements_at_0_K_eV": {"Te": 0.0}, "in_equilibrium_with": ["the phases into which the crystal would decompose, in its place", "elemental Te"], "adds_to_formation_energy_eV": 0.24}}, "structure": {"cell": {"a": 4.117, "c": 29.584}, "sites": [["Sb", "6c", 0, 0, 0.403], ["Te", "3a", 0, 0, 0], ["Se", "6c", 0, 0, 0.2131]], "relaxed_in": "r²SCAN+rVV10", "starting_structure": "a calculated one from the Materials Project"}, "ground_state": {"method": "r²SCAN+rVV10", "program": "our DFT code", "energy_above_hull_meV_per_atom": 47, "magnetic_order": "none"}, "notes_on_the_results": {"notes": ["Aligned by the mean electrostatic potential, HSE06's valence-band top lies 0.12 eV below r²SCAN+rVV10's, and its conduction-band bottom 0.11 eV above r²SCAN+rVV10's, whose gap is 0.50 eV with the supercell's settings. These values leave out spin–orbit coupling, which narrows the ground state's gap by 0.16 eV. Unless it is said below, a deep level stays put while those edges move, so its depth changes by that edge's shift.", "The level (+2/0) is where those two charges cross, but the charge +1 may be stable between them, since not every starting structure settled in the search for a distortion that traps its electron. The charge of 0 may not be stable at all, since the state at a charge of +1 may lie lower.", "At a charge of +2, its 6 nearest Sb (at first 3.15 Å away) move by under 0.05 Å on average. At a charge of 0, its 6 nearest Sb (at first 3.15 Å away) move by up to 0.1 Å outwards and 0.5 Å inwards.", "These energies put the crystal 47 meV per atom above its competing phases of other formulas, so it is taken as level with them, which narrows the chemical potentials' range or fixes them.", "No run was made at a negative charge, since the search stops where PBEsol shows no level of the defect's own for more electrons, so such a state isn't ruled out. Not every starting structure settled in the search for a distortion that traps an electron at a charge of +2, so a lower state at a charge of +1 may have been missed.", "These further numbers aren't settled. With a calculated band mass of 0.14 free-electron masses, a hydrogen-like model would bind the electron at a charge of +1 by under 0.01 eV.", "The remaining notes are on the crystal's structure and ground state.", "Another structure of this formula, one from the Materials Project in space group R3m, lies 38 meV per atom below the crystal."]}, "run_times": {"this_property": ["Our DFT code, r²SCAN single point, 2 runs (5 atoms): 4 s (100 k-points) and 5 s (338 k-points) on 4 vCPUs (AMD EPYC).", "Our DFT code, r²SCAN single point with band energies, 4 runs (5 atoms): from 5 s (144 k-points, bands at 4 k-points) to 10 s (200 k-points, bands at 104 k-points) on 4 vCPUs (AMD EPYC), summing to 28 s.", "Our DFT code, HSE06 single point with band energies (5 atoms, 121 k-points, bands at 7 k-points): 2.0 min on 16 vCPUs (AMD EPYC).", "Our DFT code, r²SCAN DFPT Γ-point phonons, permittivity and Born charges with their ground state (5 atoms, 338 k-points, 3,136-point k-mesh for the density and further k-points of its own for the field's response): 78 s on 16 vCPUs (AMD EPYC).", "Our DFT code, r²SCAN DFPT Γ-point phonons with their ground state (5 atoms, 1,058 k-points): 43 s on 16 vCPUs (AMD EPYC).", "pydefect, finite-size charge corrections, 5 runs: 2 to 4 s each on 4 vCPUs (AMD EPYC), summing to 15 s.", "Its runs, timed or not, include those on the perfect crystal, and any on an element, but not those behind its hull of competing phases."]}}